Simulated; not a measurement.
{"formula": "NaNbO3", "space_group": "Pbcm", "property": "the gap and the moments in a hybrid functional", "method": {"name": "a hybrid functional, starting from the crystal as relaxed in r²SCAN", "program": "dft", "settings": {"hybrid": "B3LYP"}, "run_in": "B3LYP", "as_run": ["The DFT code calculated the crystal as relaxed in r²SCAN, with no atom moved, in B3LYP, which has 20% exact exchange at every range, with parameters fitted to molecules."], "in_general": "Bands and any moments are made self-consistent in the hybrid from the ground state's magnetic order, with atoms held and without spin–orbit coupling. The less a crystal screens, the more exact exchange it needs. In our tests against 125 nonmagnetic solids' measured gaps, HSE06 was mostly nearer where PBE0 gave under 5 eV, which averaged 0.5 too wide. PBE0 was nearer above. Beyond 6.5 eV both fell short. The DFT code gives the levels and the moments, and our own scripts find the band edges among them."}, "notes": ["The DFT code calculated the crystal as relaxed in r²SCAN, with no atom moved, in B3LYP, which has 20% exact exchange at every range, with parameters fitted to molecules."], "values": {"band_gap_by_B3LYP_in_eV": 4.23}, "structure": {"cell": {"a": 5.503, "b": 5.579, "c": 15.452}, "sites": [["Na", "4c", 0.2582, 0.25, 0], ["Na", "4d", 0.2598, 0.2034, 0.25], ["Nb", "8e", 0.2438, 0.724, 0.1252], ["O", "4c", 0.6827, 0.25, 0], ["O", "4d", 0.1812, 0.7752, 0.25], ["O", "8e", 0.0411, 0.0449, 0.1079], ["O", "8e", 0.4579, 0.0337, 0.6428]], "relaxed_in": "r²SCAN", "starting_structure": "a measured one from the Crystallography Open Database"}, "notes_on_the_results": {"notes": ["Band gap (B3LYP): 4.23 eV, direct, at Γ. r²SCAN's own gap is 2.91 eV, and direct."]}, "run_times": {"this_calculation": ["B3LYP single point with band energies (40 atoms, 18 k-points, bands at 9 k-points): 51 s on 16 vCPUs (AMD EPYC)."]}}